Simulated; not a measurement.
{"material": "VPt on AlGaAs₂(001)", "family": "metallic compounds on III–V and II–VI semiconductors", "design": {"semiconductor": "AlGaAs2", "face": "(001)", "contact": "VPt"}, "name": "VPt on AlGaAs₂(001)", "semiconductor": "AlGaAs2", "semiconductor_face": "(001)", "contact": "VPt", "contact_structure": "relaxed from COD 1538690", "contact_space_group": "P4/mmm", "spin": "none, so any magnetic order is left out", "terminating_element": null, "segregated_element": null, "method": "Periodic cells of alternating semiconductor and contact, each with two interfaces and its own orientation of the contact, which takes the strain. The learned potential PET-MAD chose each cell's endings and arrangement. Our DFT code then relaxed all but the semiconductor's middle in r²SCAN (PAW, 480 eV). A barrier joins r²SCAN's Fermi level to the bulk's HSE06 band edges through the electrostatic potential in that middle, with spin–orbit coupling in the valence edge. It and the interface energy are means of the cell's two interfaces. The interface energy is against the bulk semiconductor and the strained contact, whose strain energy is the learned potential's, at the chemical potentials given, which are in the middle of any range that is left free, and against the pure element for any added atoms. That with no reservoir has each cell at the potentials that favour it least, of those that the two crystals allow with the difference between the two mixed elements held as given. A relaxation has settled once its forces are under 0.12 eV/Å and the next step promises under 0.03 eV, or once they are under 0.35 eV/Å and two steps have gained under 0.03 eV.", "check_against_measurements": {"summary": "This method failed its comparison with measurements on such contacts. Against 47 published barriers of cleanly laid contacts on III–V crystals, nearly all pure metals and two on an antimony-covered face, it was 0.30 eV off (root mean square), and 0.19 eV too low on average. The difference between two contacts on one crystal was 0.22 eV off, which is worse than the 0.17 eV of predicting none, though the difference between two semiconductors under one metal did beat that. These compounds, the ordered alloys and interface energies are unchecked. So these values are this method's, and aren't known to be a real contact's.", "properties": {}}, "notes": ["arsenic's chemical potential is against its layers as r²SCAN relaxed them, which lie much further apart than in grey arsenic", "every interface is clean and at 0 K; the search lets the outer 3 to 4 Å of each crystal mix, which for a reactive metal can take up most or all of the contact, as that may be only 11 Å thick", "the search is short and can miss the lowest arrangement, and the barriers have no image lowering or band bending", "the k-mesh is shifted to leave out the zone's centre, so states at a band's very edge aren't sampled; a negative barrier means that the Fermi level lies in the band, and its size is rough", "VASP supplied the band edges' small steps from the k-mesh to the true extrema, and the spin–orbit shift", "the two mixed elements' chemical potentials differ as the energies of formation of AlAs and GaAs do, or as nearly as the contact allows", "AlGaAs₂ is an ordered crystal, which stands for the alloy with equal parts", "a parent compound's calculated gap is 0.2 to 0.4 eV too narrow, so this crystal's is probably narrower than the real alloy's"], "caution": "Some of these results are doubtful; see the notes after them.", "electron_barrier_eV": 1.0, "hole_barrier_eV": 0.74, "hse06_band_gap_eV": 1.74, "interface_energy_J_per_m2": 0.86, "interface_energy_with_no_reservoir_J_per_m2": 1.82, "values_are": "means over the cells", "cells_without_a_result": 0, "barrier_standard_error_eV": 0.1, "barrier_standard_error_is": "from the 0.14 eV by which such a contact's cells usually scatter", "chemical_potentials_against_the_elements_eV": {"Al": -0.79, "Ga": -0.45, "As": -0.45, "V": -0.62, "Pt": -0.62}, "cells": [{"contact_face": "(001)", "contact_strains_percent": [-0.3, -0.3], "area_angstrom2": 64.5, "formula": "Al22As32Ga17Pt36V27", "electron_barrier_eV": 0.95, "hole_barrier_eV": 0.79, "interface_energy_J_per_m2": 0.84, "rough_electron_barriers_at_the_semiconductors_upper_and_lower_faces_from_the_field_in_its_middle_eV": [0.83, 1.07], "k_mesh": [4, 4, 1], "largest_force_eV_per_angstrom": 0.043, "relaxation_settled": true, "thickest_mixed_layer_angstrom": 0.0, "contact_atoms": 63, "contact_atoms_over_3.6_angstrom_from_the_semiconductors": 42, "structure_from_the_learned_potential": {"lattice_angstrom": [[8.029, 0.0, 0.0], [0.0, 8.029, 0.0], [-2.327, -3.382, 38.585]], "species": ["V", "V", "V", "V", "V", "V", "V", "V", "V", "Pt", "Pt", "Pt", "Pt", "Pt", "Pt", "Pt", "Pt", "Pt", "Ga", "Al", "Al", "Al", "Al", "As", "As", "As", "As", "Ga", "Ga", "Ga", "Ga", "As", "As", "As", "As", "Al", "Al", "Al", "Al", "As", "As", "As", "As", "Ga", "Ga", "Ga", "Ga", "As", "As", "As", "As", "Al", "Al", "Al", "Al", "As", "As", "As", "As", "Ga", "Ga", "Ga", "Ga", "As", "As", "As", "As", "Al", "Al", "Al", "Al", "As", "As", "As", "As", "Ga", "Ga", "Ga", "Ga", "As", "As", "As", "As", "Al", "Al", "Al", "Al", "Al", "Al", "Pt", "Pt", "Pt", "Pt", "Pt", "Pt", "Pt", "Pt", "Pt", "V", "V", "V", "V", "V", "V", "V", "V", "V", "Pt", "Pt", "Pt", "Pt", "Pt", "Pt", "Pt", "Pt", "Pt", "V", "V", "V", "V", "V", "V", "V", "V", "V", "Pt", "Pt", "Pt", "Pt", "Pt", "Pt", "Pt", "Pt", "Pt"], "cartesian_positions_angstrom": [[3.453, 0.006, -14.001], [0.818, 0.007, -13.972], [6.201, 0.007, -13.919], [3.462, 5.31, -13.905], [0.822, 5.317, -13.907], [0.821, 2.726, -13.909], [3.462, 2.732, -13.906], [6.186, 2.722, -13.893], [6.185, 5.32, -13.889], [2.128, 6.699, -12.098], [2.128, 1.346, -12.098], [4.831, 1.339, -12.101], [4.829, 6.703, -12.102], [7.505, 1.338, -12.07], [7.504, 6.701, -12.068], [4.833, 4.02, -11.907], [7.491, 4.019, -11.916], [2.135, 4.022, -11.858], [3.474, 0.01, -10.371], [6.056, 2.468, -10.167], [6.055, 5.573, -10.167], [2.001, 2.523, -9.899], [2.001, 5.523, -9.898], [7.987, 2.056, -8.594], [7.987, 5.982, -8.592], [4.082, 2.064, -8.542], [4.083, 5.97, -8.541], [8.03, 0.005, -7.187], [7.994, 4.018, -7.103], [4.049, 8.032, -7.091], [4.005, 4.018, -6.996], [6.06, 0.0, -5.687], [6.032, 4.015, -5.637], [2.002, 0.0, -5.714], [1.964, 4.015, -5.658], [6.022, 6.022, -4.256], [6.022, 2.007, -4.256], [2.007, 6.022, -4.256], [2.007, 2.007, -4.256], [0.0, 6.022, -2.844], [0.0, 2.007, -2.844], [4.015, 6.022, -2.844], [4.015, 2.007, -2.844], [0.0, 0.0, -1.422], [0.0, 4.015, -1.422], [4.015, 0.0, -1.422], [4.015, 4.015, -1.422], [6.022, 0.0, 0.0], [6.022, 4.015, 0.0], [2.007, 0.0, 0.0], [2.007, 4.015, 0.0], [6.022, 6.022, 1.411], [6.022, 2.007, 1.411], [2.007, 6.022, 1.411], [2.007, 2.007, 1.411], [0.0, 6.022, 2.822], [0.0, 2.007, 2.822], [4.015, 6.022, 2.822], [4.015, 2.007, 2.822], [0.0, 0.0, 4.245], [0.0, 4.015, 4.245], [4.015, 0.0, 4.245], [4.015, 4.015, 4.245], [6.019, -0.008, 5.683], [6.019, 4.015, 5.683], [2.013, -0.01, 5.676], [2.013, 4.017, 5.676], [2.026, 2.004, 7.06], [6.015, 2.004, 7.075], [2.026, 6.018, 7.089], [6.005, 6.018, 7.096], [0.019, 2.0, 8.467], [8.036, 6.015, 8.492], [4.01, 1.998, 8.505], [4.009, 6.013, 8.56], [7.994, 3.997, 9.876], [7.993, 0.003, 9.877], [4.017, 0.017, 9.95], [4.015, 3.979, 9.95], [6.045, 3.917, 11.416], [6.045, 0.062, 11.415], [1.97, 0.056, 11.448], [1.968, 3.918, 11.45], [6.46, 6.006, 12.734], [1.284, 6.001, 12.769], [6.361, 1.987, 13.103], [1.421, 1.983, 13.15], [3.788, 7.492, 13.29], [3.793, 4.508, 13.288], [7.857, 5.998, 14.785], [5.182, 5.999, 14.865], [7.863, 0.658, 14.888], [7.863, 3.312, 14.889], [2.488, 5.998, 14.964], [5.18, 3.313, 15.003], [5.18, 0.655, 15.006], [2.5, 0.654, 15.1], [2.502, 3.313, 15.096], [6.542, 4.7, 16.84], [6.542, 7.294, 16.841], [1.103, 4.704, 16.866], [1.103, 7.291, 16.868], [6.562, 1.982, 16.876], [1.077, 1.982, 16.892], [3.884, 1.984, 16.905], [3.867, 7.272, 16.91], [3.867, 4.72, 16.908], [2.499, 5.996, 18.83], [2.501, 3.321, 18.79], [2.501, 0.643, 18.79], [7.852, 5.996, 18.849], [7.853, 3.323, 18.817], [7.853, 0.641, 18.818], [5.182, 5.996, 18.841], [5.181, 3.322, 18.807], [5.181, 0.642, 18.806], [1.178, 4.644, 20.775], [1.18, 1.982, 20.761], [1.18, 7.342, 20.771], [6.504, 4.644, 20.78], [6.5, 1.98, 20.764], [6.5, 7.344, 20.774], [3.832, 4.645, 20.779], [3.834, 1.98, 20.758], [3.833, 7.342, 20.771], [2.502, 5.998, 22.74], [2.502, 3.313, 22.742], [2.501, 0.642, 22.738], [7.853, 6.0, 22.704], [7.853, 3.312, 22.709], [7.854, 0.642, 22.701], [5.175, 5.998, 22.728], [5.175, 3.313, 22.73], [5.176, 0.642, 22.729]]}, "structure_relaxed_in_r2scan": {"lattice_angstrom": [[8.029, 0.0, 0.0], [0.0, 8.029, 0.0], [-2.324, -3.384, 38.513]], "species": ["V", "V", "V", "V", "V", "V", "V", "V", "V", "Pt", "Pt", "Pt", "Pt", "Pt", "Pt", "Pt", "Pt", "Pt", "Ga", "Al", "Al", "Al", "Al", "As", "As", "As", "As", "Ga", "Ga", "Ga", "Ga", "As", "As", "As", "As", "Al", "Al", "Al", "Al", "As", "As", "As", "As", "Ga", "Ga", "Ga", "Ga", "As", "As", "As", "As", "Al", "Al", "Al", "Al", "As", "As", "As", "As", "Ga", "Ga", "Ga", "Ga", "As", "As", "As", "As", "Al", "Al", "Al", "Al", "As", "As", "As", "As", "Ga", "Ga", "Ga", "Ga", "As", "As", "As", "As", "Al", "Al", "Al", "Al", "Al", "Al", "Pt", "Pt", "Pt", "Pt", "Pt", "Pt", "Pt", "Pt", "Pt", "V", "V", "V", "V", "V", "V", "V", "V", "V", "Pt", "Pt", "Pt", "Pt", "Pt", "Pt", "Pt", "Pt", "Pt", "V", "V", "V", "V", "V", "V", "V", "V", "V", "Pt", "Pt", "Pt", "Pt", "Pt", "Pt", "Pt", "Pt", "Pt"], "cartesian_positions_angstrom": [[3.477, 0.012, -13.984], [0.829, 0.011, -13.928], [6.202, 0.013, -13.852], [3.485, 5.327, -13.853], [0.818, 5.329, -13.852], [0.815, 2.735, -13.854], [3.486, 2.733, -13.855], [6.199, 2.723, -13.85], [6.197, 5.338, -13.85], [2.139, 6.703, -12.128], [2.139, 1.358, -12.135], [4.841, 1.344, -12.1], [4.842, 6.715, -12.097], [7.515, 1.344, -12.029], [7.514, 6.714, -12.03], [4.838, 4.028, -11.962], [7.494, 4.029, -11.954], [2.15, 4.029, -11.902], [3.447, 0.015, -10.399], [6.018, 2.506, -10.185], [6.014, 5.548, -10.182], [2.034, 2.496, -9.914], [2.04, 5.557, -9.909], [7.986, 2.039, -8.64], [7.987, 5.999, -8.638], [4.093, 2.096, -8.507], [4.094, 5.929, -8.499], [8.025, 0.003, -7.211], [7.98, 4.018, -7.156], [4.059, 8.028, -7.105], [4.009, 4.015, -6.95], [6.065, 0.0, -5.691], [6.05, 4.014, -5.63], [2.0, 0.0, -5.725], [1.941, 4.014, -5.662], [6.022, 6.022, -4.256], [6.022, 2.007, -4.256], [2.007, 6.022, -4.256], [2.007, 2.007, -4.256], [0.0, 6.022, -2.844], [0.0, 2.007, -2.844], [4.015, 6.022, -2.844], [4.015, 2.007, -2.844], [0.0, 0.0, -1.422], [0.0, 4.015, -1.422], [4.015, 0.0, -1.422], [4.015, 4.015, -1.422], [6.022, 0.0, 0.0], [6.022, 4.015, 0.0], [2.007, 0.0, 0.0], [2.007, 4.015, 0.0], [6.022, 6.022, 1.411], [6.022, 2.007, 1.411], [2.007, 6.022, 1.411], [2.007, 2.007, 1.411], [0.0, 6.022, 2.822], [0.0, 2.007, 2.822], [4.015, 6.022, 2.822], [4.015, 2.007, 2.822], [0.0, 0.0, 4.245], [0.0, 4.015, 4.245], [4.015, 0.0, 4.245], [4.015, 4.015, 4.245], [6.009, -0.008, 5.674], [6.009, 4.018, 5.676], [2.014, -0.009, 5.67], [2.015, 4.02, 5.671], [2.018, 2.004, 7.07], [5.99, 2.004, 7.082], [2.021, 6.02, 7.102], [5.981, 6.02, 7.109], [-0.006, 2.003, 8.444], [8.017, 6.021, 8.477], [3.993, 2.001, 8.538], [3.992, 6.019, 8.597], [7.982, 3.998, 9.857], [7.984, 0.013, 9.863], [3.992, 0.027, 10.011], [3.993, 3.978, 10.002], [6.06, 3.923, 11.426], [6.06, 0.075, 11.434], [1.901, 0.071, 11.457], [1.903, 3.922, 11.444], [6.432, 6.009, 12.78], [1.327, 6.005, 12.798], [6.368, 2.0, 13.159], [1.414, 2.001, 13.18], [3.829, 7.483, 13.341], [3.824, 4.502, 13.339], [7.874, 6.003, 14.857], [5.198, 5.996, 14.957], [7.875, 0.666, 14.966], [7.874, 3.307, 14.956], [2.51, 5.997, 15.006], [5.192, 3.309, 15.057], [5.195, 0.654, 15.057], [2.517, 0.654, 15.106], [2.515, 3.309, 15.111], [6.557, 4.677, 16.816], [6.562, 7.314, 16.817], [1.135, 4.68, 16.838], [1.132, 7.31, 16.834], [6.575, 1.992, 16.859], [1.11, 1.987, 16.869], [3.878, 1.986, 16.888], [3.87, 7.296, 16.908], [3.87, 4.692, 16.906], [2.511, 5.998, 18.821], [2.511, 3.321, 18.807], [2.514, 0.645, 18.796], [7.868, 5.998, 18.822], [7.867, 3.326, 18.812], [7.868, 0.64, 18.808], [5.198, 5.999, 18.819], [5.196, 3.321, 18.813], [5.197, 0.645, 18.802], [1.178, 4.656, 20.752], [1.183, 1.98, 20.744], [1.181, 7.342, 20.745], [6.525, 4.656, 20.752], [6.52, 1.985, 20.749], [6.522, 7.338, 20.748], [3.854, 4.657, 20.76], [3.852, 1.984, 20.731], [3.854, 7.34, 20.744], [2.518, 6.004, 22.694], [2.519, 3.316, 22.688], [2.517, 0.645, 22.688], [7.865, 6.004, 22.666], [7.865, 3.317, 22.665], [7.863, 0.645, 22.684], [5.186, 6.006, 22.706], [5.186, 3.314, 22.702], [5.187, 0.645, 22.674]]}}, {"contact_face": "(100)", "contact_strains_percent": [3.3, -0.3], "area_angstrom2": 64.5, "formula": "Al22As34Ga16Pt38V30", "electron_barrier_eV": 1.05, "hole_barrier_eV": 0.69, "interface_energy_J_per_m2": 0.89, "k_mesh": [4, 4, 1], "largest_force_eV_per_angstrom": 0.094, "relaxation_settled": true, "thickest_mixed_layer_angstrom": 1.2, "contact_atoms": 68, "contact_atoms_over_3.6_angstrom_from_the_semiconductors": 43, "structure_from_the_learned_potential": {"lattice_angstrom": [[8.029, 0.0, 0.0], [0.0, 8.029, 0.0], [2.294, -3.955, 40.104]], "species": ["Pt", "Pt", "Pt", "Pt", "Pt", "Pt", "V", "V", "V", "V", "V", "V", "Pt", "Pt", "Pt", "Pt", "Pt", "Pt", "As", "As", "Al", "Pt", "Al", "Al", "Al", "Al", "As", "As", "As", "As", "Ga", "Ga", "Ga", "Ga", "As", "As", "As", "As", "Al", "Al", "Al", "Al", "As", "As", "As", "As", "Ga", "Ga", "Ga", "Ga", "As", "As", "As", "As", "Al", "Al", "Al", "Al", "As", "As", "As", "As", "Ga", "Ga", "Ga", "Ga", "As", "As", "As", "As", "Al", "Al", "Al", "Al", "As", "As", "As", "As", "Ga", "Ga", "Ga", "Ga", "As", "As", "As", "Pt", "As", "Al", "Al", "Al", "Al", "Al", "Pt", "Pt", "Pt", "Pt", "Pt", "Pt", "V", "V", "V", "V", "V", "V", "Pt", "Pt", "Pt", "Pt", "Pt", "Pt", "V", "V", "V", "V", "V", "V", "Pt", "Pt", "Pt", "Pt", "Pt", "Pt", "V", "V", "V", "V", "V", "V", "Pt", "Pt", "Pt", "Pt", "Pt", "Pt", "V", "V", "V", "V", "V", "V"], "cartesian_positions_angstrom": [[1.939, 6.769, -14.964], [5.997, 6.769, -14.951], [1.93, 1.42, -14.954], [6.006, 1.42, -14.938], [5.996, 4.094, -14.879], [1.939, 4.094, -14.883], [3.965, 2.682, -13.841], [3.968, 5.541, -13.748], [7.981, 0.064, -13.746], [3.97, 0.07, -13.693], [7.983, 5.387, -13.636], [7.979, 2.851, -13.462], [1.938, 6.743, -12.264], [1.935, 1.408, -12.258], [5.996, 6.74, -12.252], [6.002, 1.414, -12.237], [2.41, 4.093, -12.116], [5.512, 4.088, -12.11], [7.979, 0.11, -11.23], [3.964, 7.762, -11.195], [3.958, 2.384, -11.118], [7.971, 4.443, -11.02], [1.468, 2.622, -10.166], [6.425, 2.604, -10.092], [2.029, 5.668, -10.054], [5.924, 5.671, -10.043], [4.061, 2.174, -8.643], [8.002, 5.933, -8.564], [3.982, 5.948, -8.544], [8.028, 2.026, -8.349], [4.021, 0.052, -7.26], [0.004, 7.961, -7.088], [4.012, 4.031, -7.056], [-0.003, 4.061, -6.997], [5.988, -0.003, -5.721], [6.008, 4.017, -5.63], [2.051, -0.001, -5.723], [2.018, 4.016, -5.631], [6.022, 6.022, -4.256], [6.022, 2.007, -4.256], [2.007, 6.022, -4.256], [2.007, 2.007, -4.256], [0.0, 6.022, -2.844], [0.0, 2.007, -2.844], [4.015, 6.022, -2.844], [4.015, 2.007, -2.844], [0.0, 0.0, -1.422], [0.0, 4.015, -1.422], [4.015, 0.0, -1.422], [4.015, 4.015, -1.422], [6.022, 0.0, 0.0], [6.022, 4.015, 0.0], [2.007, 0.0, 0.0], [2.007, 4.015, 0.0], [6.022, 6.022, 1.411], [6.022, 2.007, 1.411], [2.007, 6.022, 1.411], [2.007, 2.007, 1.411], [0.0, 6.022, 2.822], [0.0, 2.007, 2.822], [4.015, 6.022, 2.822], [4.015, 2.007, 2.822], [0.0, 0.0, 4.245], [0.0, 4.015, 4.245], [4.015, 0.0, 4.245], [4.015, 4.015, 4.245], [6.004, -0.024, 5.66], [6.02, 4.001, 5.654], [2.019, 0.012, 5.702], [2.018, 4.021, 5.688], [5.999, 1.99, 7.038], [6.02, 5.996, 7.062], [2.037, 6.024, 7.106], [2.043, 2.029, 7.12], [7.988, 1.964, 8.43], [8.015, 6.025, 8.47], [4.059, 6.031, 8.557], [4.072, 2.064, 8.557], [7.796, 3.978, 9.796], [8.014, 8.024, 9.93], [4.136, 0.038, 9.952], [3.88, 4.072, 10.044], [2.073, 7.92, 11.206], [1.804, 3.457, 11.215], [6.101, 0.098, 11.446], [7.523, 4.125, 12.186], [5.117, 4.169, 12.308], [2.17, 1.548, 13.072], [6.381, 1.886, 13.176], [6.388, 6.392, 13.184], [2.2, 6.872, 13.343], [2.193, 4.22, 13.433], [4.211, 2.813, 14.319], [4.196, 5.524, 14.334], [4.131, 0.167, 14.44], [0.197, 0.162, 14.451], [0.328, 5.518, 14.502], [0.314, 2.816, 14.518], [6.281, 4.172, 15.829], [6.258, 6.836, 15.898], [6.264, 1.5, 15.911], [2.246, 1.464, 15.898], [2.244, 6.884, 15.993], [2.242, 4.135, 16.042], [4.277, 2.824, 17.089], [4.272, 5.502, 17.094], [4.283, 0.149, 17.161], [0.224, 0.15, 17.181], [0.226, 5.505, 17.176], [0.225, 2.822, 17.185], [6.26, 4.161, 18.471], [2.251, 4.16, 18.541], [6.26, 6.835, 18.505], [2.252, 6.837, 18.53], [6.26, 1.487, 18.515], [2.252, 1.488, 18.497], [0.234, 2.822, 19.842], [4.264, 2.822, 19.801], [0.233, 5.5, 19.842], [4.266, 5.5, 19.804], [0.238, 0.147, 19.852], [4.258, 0.147, 19.84], [6.262, 4.161, 21.159], [2.249, 4.159, 21.152], [6.262, 6.839, 21.162], [2.248, 6.836, 21.171], [6.262, 1.479, 21.176], [2.249, 1.485, 21.152], [0.242, 2.82, 22.487], [4.255, 2.82, 22.465], [0.249, 5.498, 22.491], [4.248, 5.498, 22.47], [0.252, 0.144, 22.512], [4.244, 0.144, 22.505], [6.262, 4.161, 23.787], [2.249, 4.16, 23.754], [6.262, 6.831, 23.776], [2.248, 6.847, 23.856], [6.262, 1.48, 23.802], [2.248, 1.47, 23.815]]}, "structure_relaxed_in_r2scan": {"lattice_angstrom": [[8.029, 0.0, 0.0], [0.0, 8.029, 0.0], [2.295, -3.949, 40.104]], "species": ["Pt", "Pt", "Pt", "Pt", "Pt", "Pt", "V", "V", "V", "V", "V", "V", "Pt", "Pt", "Pt", "Pt", "Pt", "Pt", "As", "As", "Al", "Pt", "Al", "Al", "Al", "Al", "As", "As", "As", "As", "Ga", "Ga", "Ga", "Ga", "As", "As", "As", "As", "Al", "Al", "Al", "Al", "As", "As", "As", "As", "Ga", "Ga", "Ga", "Ga", "As", "As", "As", "As", "Al", "Al", "Al", "Al", "As", "As", "As", "As", "Ga", "Ga", "Ga", "Ga", "As", "As", "As", "As", "Al", "Al", "Al", "Al", "As", "As", "As", "As", "Ga", "Ga", "Ga", "Ga", "As", "As", "As", "Pt", "As", "Al", "Al", "Al", "Al", "Al", "Pt", "Pt", "Pt", "Pt", "Pt", "Pt", "V", "V", "V", "V", "V", "V", "Pt", "Pt", "Pt", "Pt", "Pt", "Pt", "V", "V", "V", "V", "V", "V", "Pt", "Pt", "Pt", "Pt", "Pt", "Pt", "V", "V", "V", "V", "V", "V", "Pt", "Pt", "Pt", "Pt", "Pt", "Pt", "V", "V", "V", "V", "V", "V"], "cartesian_positions_angstrom": [[1.939, 6.763, -14.988], [6.002, 6.763, -14.97], [1.942, 1.41, -14.975], [5.998, 1.411, -14.954], [6.002, 4.088, -14.891], [1.939, 4.088, -14.899], [3.968, 2.707, -13.846], [3.971, 5.502, -13.75], [7.985, 0.08, -13.761], [3.972, 0.05, -13.721], [7.986, 5.383, -13.651], [7.982, 2.823, -13.485], [1.913, 6.732, -12.311], [1.948, 1.399, -12.291], [6.032, 6.729, -12.297], [5.995, 1.404, -12.266], [2.409, 4.087, -12.124], [5.51, 4.085, -12.115], [7.985, 0.096, -11.202], [3.968, 7.797, -11.221], [3.961, 2.409, -11.102], [7.97, 4.356, -11.09], [1.488, 2.596, -10.16], [6.416, 2.581, -10.092], [1.991, 5.665, -10.069], [5.967, 5.665, -10.056], [4.055, 2.154, -8.623], [8.007, 5.961, -8.548], [3.984, 5.953, -8.573], [8.028, 2.041, -8.342], [4.018, 0.026, -7.259], [0.0, 7.968, -7.07], [4.009, 4.046, -7.066], [-0.005, 4.073, -6.996], [5.982, -0.002, -5.713], [6.002, 4.019, -5.633], [2.05, -0.0, -5.716], [2.02, 4.018, -5.634], [6.022, 6.022, -4.256], [6.022, 2.007, -4.256], [2.007, 6.022, -4.256], [2.007, 2.007, -4.256], [0.0, 6.022, -2.844], [0.0, 2.007, -2.844], [4.015, 6.022, -2.844], [4.015, 2.007, -2.844], [0.0, 0.0, -1.422], [0.0, 4.015, -1.422], [4.015, 0.0, -1.422], [4.015, 4.015, -1.422], [6.022, 0.0, 0.0], [6.022, 4.015, 0.0], [2.007, 0.0, 0.0], [2.007, 4.015, 0.0], [6.022, 6.022, 1.411], [6.022, 2.007, 1.411], [2.007, 6.022, 1.411], [2.007, 2.007, 1.411], [0.0, 6.022, 2.822], [0.0, 2.007, 2.822], [4.015, 6.022, 2.822], [4.015, 2.007, 2.822], [0.0, 0.0, 4.245], [0.0, 4.015, 4.245], [4.015, 0.0, 4.245], [4.015, 4.015, 4.245], [6.003, -0.016, 5.657], [6.02, 4.007, 5.649], [2.02, 0.014, 5.694], [2.015, 4.022, 5.678], [6.002, 1.998, 7.051], [6.013, 6.002, 7.068], [2.03, 6.024, 7.11], [2.036, 2.033, 7.126], [7.989, 1.981, 8.452], [8.007, 6.042, 8.472], [4.048, 6.03, 8.56], [4.066, 2.07, 8.565], [7.776, 4.007, 9.813], [7.997, 8.034, 9.932], [4.112, 0.039, 9.95], [3.851, 4.073, 10.058], [2.05, 7.904, 11.197], [1.784, 3.438, 11.224], [6.072, 0.094, 11.433], [7.483, 4.117, 12.214], [5.08, 4.157, 12.338], [2.18, 1.532, 13.084], [6.441, 1.824, 13.199], [6.439, 6.429, 13.2], [2.187, 6.882, 13.34], [2.174, 4.215, 13.43], [4.277, 2.814, 14.337], [4.233, 5.501, 14.337], [4.098, 0.157, 14.449], [0.112, 0.159, 14.458], [0.352, 5.522, 14.526], [0.356, 2.809, 14.534], [6.317, 4.162, 15.813], [6.269, 6.853, 15.912], [6.276, 1.498, 15.925], [2.246, 1.423, 15.879], [2.243, 6.898, 15.987], [2.261, 4.146, 16.06], [4.279, 2.818, 17.085], [4.284, 5.503, 17.086], [4.311, 0.146, 17.168], [0.228, 0.152, 17.194], [0.23, 5.506, 17.201], [0.232, 2.824, 17.2], [6.256, 4.161, 18.447], [2.254, 4.166, 18.508], [6.262, 6.831, 18.495], [2.262, 6.835, 18.5], [6.261, 1.485, 18.502], [2.263, 1.486, 18.473], [0.232, 2.821, 19.84], [4.266, 2.821, 19.791], [0.235, 5.501, 19.846], [4.268, 5.5, 19.795], [0.248, 0.147, 19.858], [4.251, 0.147, 19.843], [6.266, 4.159, 21.132], [2.25, 4.159, 21.16], [6.266, 6.839, 21.149], [2.248, 6.838, 21.176], [6.266, 1.476, 21.166], [2.248, 1.483, 21.157], [0.242, 2.819, 22.479], [4.26, 2.819, 22.451], [0.25, 5.499, 22.489], [4.252, 5.499, 22.459], [0.247, 0.144, 22.517], [4.251, 0.144, 22.508], [6.263, 4.166, 23.78], [2.252, 4.157, 23.741], [6.264, 6.83, 23.794], [2.25, 6.834, 23.863], [6.264, 1.49, 23.818], [2.251, 1.478, 23.818]]}}], "notes_on_the_results": {"notes": ["the search could add or remove atoms at the chemical potentials given, as if from a reservoir, and the interface energy includes what that gained; had the two crystals been their only source, with pure elements left over or the alloy's proportions shifted, the same cells would give 1.82 J/m², or less if those elements reacted in turn", "along (001) this ordered alloy is a stack of pure planes, and the search tried only three of each face's four endings, so which parent compound's layer meets the contact, and a surplus of up to a plane, may come from that limit or from only a slight preference"]}, "run_times": ["structure search with the learned potential PET-MAD, 4 runs (127 to 140 atoms): 644 to 939 s each on 16 vCPUs (AMD EPYC).", "r²SCAN relaxation in our DFT code, 2 runs (134 to 140 atoms): 199 to 287 s each on 16 vCPUs (AMD EPYC).", "r²SCAN single point in our DFT code (134 atoms): 936 s on 16 vCPUs (AMD EPYC).", "r²SCAN single point in our DFT code (140 atoms): 211 s on 16 vCPUs (AMD EPYC)."]}